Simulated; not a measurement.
{"formula": "BaCa7Mg5", "space_group": "Imm2", "property": "plasma frequency and Fermi velocity", "method": {"name": "r²SCAN", "program": "The DFT code and BoltzTraP2 26.3.1", "known_error": "In our tests on 28 metals, its plasma frequencies missed the measured ones by 13% in the median and were mostly too high, most of all in the magnets Fe and FeSn, at 1.7 and 2.6 times the measured."}, "notes": ["BoltzTraP2 interpolated the bands from 4508 irreducible k-points. The sums over the Fermi surface are at 300 K, without spin–orbit coupling. The plasma frequency is Drude's, unscreened. All electrons are taken to have one mean free path λ, which isn't calculated. Correlations that make electrons heavier are left out."], "values": {"plasma_frequency_eV": 2.63, "rms_fermi_velocity_1e5_m_per_s": 3.08, "resistivity_times_mean_free_path_1e-16_ohm_m2": 24.5, "lowest_plasma_frequency_eV": 2.16, "highest_plasma_frequency_eV": 3.18, "resistivity_times_mean_free_path_along_best_axis_1e-16_ohm_m2": 18.2, "resistivity_times_mean_free_path_along_worst_axis_1e-16_ohm_m2": 31.9}, "structure": {"cell": {"a": 6.732, "b": 11.679, "c": 11.919}, "sites": [["Ba", "2a", 0, 0, 0], ["Ca", "2a", 0, 0, 0.3361], ["Ca", "2a", 0, 0, 0.6464], ["Ca", "2b", 0, 0.5, 0.2603], ["Ca", "4d", 0, 0.3008, 0.4945], ["Ca", "4d", 0, 0.3463, 0.9801], ["Mg", "2b", 0, 0.5, 0.7146], ["Mg", "8e", 0.25, 0.2433, 0.2387]], "relaxed_in": "r²SCAN", "starting_structure": "a calculated one from the Alexandria database"}, "ground_state": {"method": "r²SCAN", "program": "dft", "energy_above_hull_meV_per_atom": 44, "magnetic_order": "none"}, "notes_on_the_results": {"notes": ["The plasma frequency is 3.18 eV along a, 2.45 along c and 2.16 along b, with a root mean square of 2.63. On their own k-mesh, these sums have 1.01 states per eV and atom at the Fermi level.", "The resistivity times λ is 18.2 × 10⁻¹⁶ Ω m² along a, 27.6 along c and 31.9 along b, with a harmonic mean of 24.5."]}, "run_times": {"this_property": ["r²SCAN single point with band energies, 13 runs (13 atoms, 96 k-points): from 17 s (bands at 37 k-points) to 2.4 min (bands at 1,502 k-points) on 16 vCPUs (AMD EPYC), summing to 15 min.", "BoltzTraP2, band interpolation and Boltzmann transport, 5 runs (13 atoms, 10 bands): from 3 s (37 irreducible k-points) to 11 s (1,408 irreducible k-points) on 4 vCPUs (AMD EPYC), summing to 24 s.", "BoltzTraP2, band interpolation and Boltzmann transport (13 atoms, 10 bands, 4,508 irreducible k-points): 82 s on 32 vCPUs (AMD EPYC).", "Together these used 4.7 vCPU-hours."]}}